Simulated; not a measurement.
{"formula": "BiSb3Te3", "space_group": "R-3m", "property": "surface energy and work function", "of": {"face": "(0 0 0 1)", "termination": "Te, with Bi at 1.74 Å beneath it as cut"}, "method": {"name": "r²SCAN+rVV10 on a slab", "program": "dft", "known_error": "In our r²SCAN tests, work functions were 0.2 eV too low on average and up to 0.7 (37 faces of 16 crystals), and five elements' mean surface energies within 21% of measurement; compounds' are untested."}, "notes": ["The surface stress is rough: in our test on one face of a metal, it went from 0.8 to 1.9 N/m with the mesh and the thickness.", "Layers, chains or molecules can stay where the learned potential left them, with forces under the limit, so the outer atoms' moves are unsure.", "The cut breaks no bond between nearest neighbours.", "The slab is bare and stoichiometric. A learned potential (PET-OMat) chose its cut and starting positions, from which r²SCAN+rVV10 relaxed it. A reconstruction may have been missed, and no other thickness was tried.", "The values leave out spin–orbit coupling."], "caution": "The crystal's structure or ground state is in some doubt; see the notes after the results.", "values": {"surface_energy_J_per_m2": 0.16, "cleavage_energy_meV_per_A2": 19.8, "work_function_eV": 4.53, "tensile_surface_stress_averaged_over_directions_N_per_m": 0.2, "outer_atoms_move_out_from_slab_middle_A": {"Te": 0.01}}, "structure": {"cell": {"a": 4.338, "c": 84.821}, "sites": [["Bi", "6c", 0, 0, 0.0381], ["Sb", "6c", 0, 0, 0.1803], ["Sb", "6c", 0, 0, 0.2478], ["Sb", "6c", 0, 0, 0.4686], ["Te", "6c", 0, 0, 0.1052], ["Te", "6c", 0, 0, 0.3157], ["Te", "6c", 0, 0, 0.3959]], "relaxed_in": "r²SCAN+rVV10", "starting_structure": "a calculated one, made by putting other elements into a structure from the Materials Project or the Crystallography Open Database and relaxing it with the learned potential PET-OMat", "slab": {"atoms": 14, "thickness_A": 28.3, "surface_cell": {"a": 4.34, "b": 4.34, "gamma": 120.0}}}, "ground_state": {"method": "r²SCAN+rVV10", "program": "dft", "energy_above_hull_meV_per_atom": 6, "magnetic_order": "none"}, "notes_on_the_results": {"notes": ["The remaining notes are on the crystal's structure and ground state.", "The ground state's bands, in r²SCAN+rVV10, touch or overlap only slightly, and that functional can close a real gap.", "Spin–orbit coupling takes the ground state's density of states at the Fermi level from 0.03 to 0.08 per eV per atom."]}, "run_times": {"this_property": ["The learned potential PET-OMat, first guess at the structure, which DFT may not use (14 atoms): 7 s on 4 vCPUs (AMD EPYC).", "The learned potential PET-OMat, screening and relaxations of candidate slabs (at most 128 atoms, 15 faces): 4.8 min on 16 vCPUs (Intel Xeon).", "r²SCAN+rVV10 relaxation in a fixed cell (14 atoms, 81 k-points, cell with vacuum, 5 steps): 15 s on 16 vCPUs (AMD EPYC).", "r²SCAN+rVV10 single point (14 atoms, 169 k-points, cell with vacuum): 12 s on 16 vCPUs (AMD EPYC).", "r²SCAN+rVV10 single point (14 atoms, 507 k-points): 2.7 min on 4 vCPUs (Intel Xeon Platinum 8259CL).", "Together these used 95 vCPU-minutes."]}}